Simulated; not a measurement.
{"formula": "ErWB4", "space_group": "Pbam", "property": "quasiparticle band gap", "method": {"name": "G₀W₀ from HSE06, without phonons or spin–orbit coupling, but for the values that name the coupling", "program": "our DFT code", "known_error": "In our tests on six crystals whose gaps in r²SCAN are too narrow to start from, G₀W₀ from HSE06 without spin–orbit coupling was 0.1 to 0.5 eV wider than the measured gap."}, "notes": ["The 4f electrons of Er are held in the core, so this is the gap between the other bands, and any 4f level inside it is missed. There is no harder PAW file with that core, so every run has the usual one for Er.", "Spin–orbit coupling on W can narrow the gap by tenths of an eV or more where its p or d states form a band edge, above all a degenerate one.", "Our DFT code gives the quasiparticle levels, and our own scripts extrapolate them in plane waves and k-points and interpolate them onto a denser mesh of k-points.", "Coordinates of k are in the reciprocal axes of the conventional cell.", "The remaining notes are on the crystal's structure and ground state.", "Er is calculated as trivalent, with its 4f electrons held in the core, so their moment and levels are left out. Its PAW file is pslibrary's, regenerated with an added f projector that was set by agreement with VASP.", "The ground state's values with spin–orbit coupling are our DFT code's without it, plus the changes that VASP finds in r²SCAN, since our DFT code can't add it with our PAW files that hold 4f electrons in the core."], "values": {"band_gap_eV": 0.46, "gap_type": "indirect", "valence_top_at": "zone-boundary point k = (0.5, 0, 0)", "conduction_bottom_at": "near k = (0.34, 0, 0.09)", "least_direct_gap_eV": 0.6, "least_direct_gap_at": "near k = (0.35, 0, 0)", "numerical_error_eV": 0.07, "quasiparticle_weight_at_valence_top": 0.78, "quasiparticle_weight_at_conduction_bottom": 0.79, "gap_between_the_same_states_in_HSE06_eV": 0.43, "gap_between_the_same_states_with_bare_exchange_eV": 3.4, "band_gap_with_spin_orbit_eV": 0.48, "least_direct_gap_with_spin_orbit_eV": 0.61}, "structure": {"cell": {"a": 5.998, "b": 11.586, "c": 3.599}, "sites": [["Er", "4g", 0.1277, 0.1492, 0], ["W", "4g", 0.1306, 0.4158, 0], ["B", "4h", 0.0233, 0.6938, 0.5], ["B", "4h", 0.1142, 0.5477, 0.5], ["B", "4h", 0.1331, 0.9682, 0.5], ["B", "4h", 0.2124, 0.8135, 0.5]], "relaxed_in": "r²SCAN", "starting_structure": "a calculated one from the Materials Project"}, "ground_state": {"method": "r²SCAN", "program": "our DFT code", "energy_above_hull_meV_per_atom": 0, "band_gap_eV": 0.28, "band_gap_with_spin_orbit_eV": 0.3, "magnetic_order_without_4f_moments": "none"}, "notes_on_the_results": {"notes": ["At their nearest, the two edges' k-points lie 0.24 Å⁻¹ apart.", "On 64 k-points, with the screening and the empty bands cut off at 100 eV, G₀W₀'s gap is an unconverged 0.33 eV. Extrapolating the mesh, from 32 and 64 points, changes that by +0.03 eV. Extrapolating the basis, by runs with harder PAW files and cutoffs of up to 260 eV on a coarser mesh, and by a remainder that is fitted to higher cutoffs in small cells, changes it by +0.10 eV. An edge lies between the mesh's points, where the correction is interpolated. The numerical error is about ±0.07 eV, mostly from the basis.", "The gap with spin–orbit coupling is G₀W₀'s, plus the 0.02 eV that the coupling adds to the gap in VASP's r²SCAN on this structure. That is only an estimate. The least direct gap with it is estimated in the same way. The coupling can't be added in our DFT code, since our PAW files with 4f electrons in the core are only scalar-relativistic."]}, "run_times": {"this_property": ["Our DFT code, G₀W₀@HSE06 quasiparticle energies with their ground state, 4 runs (24 atoms): from 60 s (6 k-points, 1,306 bands, 165 eV screening cutoff) to 2.5 min (6 k-points, 2,483 bands, 260 eV screening cutoff) on 16 vCPUs (Intel Xeon), summing to 7.4 min.", "Our DFT code, G₀W₀@HSE06 quasiparticle energies with their ground state (24 atoms, 64 k-points, 642 bands, 100 eV screening cutoff): 90 s on 60 vCPUs (Intel Xeon).", "Our DFT code, G₀W₀@HSE06 quasiparticle energies with their ground state (24 atoms, 6 k-points, 642 bands, 100 eV screening cutoff): 1.8 min on 4 vCPUs (Intel Xeon).", "Our DFT code, r²SCAN single point with band energies (24 atoms, 96 k-points, bands at 18 k-points): 16 s on 16 vCPUs (Intel Xeon).", "Together these used 3.7 vCPU-hours."]}}